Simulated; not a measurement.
{"formula": "La4Br5Cl", "space_group": "C2/m", "property": "plasma frequency and Fermi velocity", "method": {"name": "r²SCAN+rVV10", "program": "The DFT code and BoltzTraP2 26.3.1", "known_error": "In our tests on 28 metals, its plasma frequencies missed the measured ones by 13% in the median and were mostly too high, most of all in the magnets Fe and FeSn, at 1.7 and 2.6 times the measured."}, "notes": ["BoltzTraP2 interpolated the bands from 557 irreducible k-points. The sums over the Fermi surface are at 300 K, without spin–orbit coupling. The plasma frequency is Drude's, unscreened. All electrons are taken to have one mean free path λ, which isn't calculated. Correlations that make electrons heavier are left out."], "structure": {"cell": {"a": 18.686, "b": 3.957, "c": 8.733, "beta": 107.2}, "sites": [["La", "4i", 0.1572, 0, 0.5743], ["La", "4i", 0.497, 0, 0.7299], ["Br", "2a", 0, 0, 0], ["Br", "4i", 0.3281, 0, 0.6924], ["Br", "4i", 0.3337, 0, 0.1518], ["Cl", "2c", 0, 0, 0.5]], "relaxed_in": "r²SCAN+rVV10", "starting_structure": "a calculated one from the Alexandria database"}, "values": {"plasma_frequency_eV": 2.0, "rms_fermi_velocity_1e5_m_per_s": 4.01, "resistivity_times_mean_free_path_1e-16_ohm_m2": 51.0, "lowest_plasma_frequency_eV": 1.47, "highest_plasma_frequency_eV": 2.5, "resistivity_times_mean_free_path_along_best_axis_1e-16_ohm_m2": 33.2, "resistivity_times_mean_free_path_along_worst_axis_1e-16_ohm_m2": 86.8}, "ground_state": {"method": "r²SCAN+rVV10", "program": "dft", "energy_above_hull_meV_per_atom": 45, "magnetic_order": "none"}, "notes_on_the_results": {"notes": ["The plasma frequency is 2.50 eV at 10° from a, 1.90 along b and 1.47 at 10° from the normal to the ab plane, with a root mean square of 2.00. On their own k-mesh, these sums have 0.29 states per eV and atom at the Fermi level.", "The resistivity times λ is 33.2 × 10⁻¹⁶ Ω m² at 11° from a, 58.4 along b and 86.8 at 11° from the normal to the ab plane, with a harmonic mean of 51.0."]}, "run_times": {"this_property": ["r²SCAN+rVV10 single point with band energies, 5 runs (10 atoms, 160 k-points): from 8 s (bands at 205 k-points) to 31 s (bands at 320 k-points) on 16 vCPUs, summing to 2.0 min.", "BoltzTraP2, band interpolation and Boltzmann transport, 3 runs (10 atoms, 5 bands): from 3 s (85 irreducible k-points) to 4 s (557 irreducible k-points) on 4 vCPUs (AMD EPYC), summing to 10 s.", "Together these used 32 vCPU-minutes."]}}